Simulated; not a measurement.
{"formula": "Ba20PtRu11O48", "space_group": "Pm", "property": "effective masses", "method": {"name": "r²SCAN without spin–orbit coupling or phonons, as the bare bands' conductivity masses, averaged over each edge's carriers at 300 K", "program": "The DFT code and BoltzTraP2 26.3.1"}, "notes": ["A carrier's mass is the harmonic mean over directions.", "The distance to the next band is the least at one k-point, among the states within 0.1 eV of the edge.", "Spin–orbit coupling on its heavy atoms can change the masses markedly.", "The moments are held in their order, which a real crystal may have lost at 300 K. Another order, even of nearly the same energy, can halve or double a heavy mass.", "Values are capped at 50 mₑ. A heavier mass is only rough, and the interpolation's noise can make it far too light.", "The remaining notes are on the crystal's structure and ground state.", "The magnetic orders were compared without spin–orbit coupling, which is strong on Ru, and can change which is lowest.", "r²SCAN can choose the wrong magnetic order, or give one to a crystal that really has none."], "caution": "Some of these results are doubtful; see the notes after them.", "values": {"electron_mass_mₑ": 15, "electron_masses_by_direction_mₑ": {"along b": 5.1, "at 6° from c": "over 50", "at 6° from the normal to the bc plane": "over 50"}, "electron_density_of_states_mass_mₑ": 6.1, "effective_density_of_conduction_states_at_300_K_per_cm3": 3.8e+20, "distance_to_the_next_conduction_band_of_its_spin_eV": 0.0, "hole_mass_mₑ": "over 50", "hole_masses_by_direction_mₑ": {"along b": "over 50", "along c": "over 50", "along a": "over 50"}, "hole_density_of_states_mass_mₑ": 13, "effective_density_of_valence_states_at_300_K_per_cm3": 1.2e+21, "distance_to_the_next_valence_band_of_its_spin_eV": 0.01}, "structure": {"cell": {"a": 10.907, "b": 5.917, "c": 19.783, "beta": 90.2}, "sites": [["Ba", "1a", 0, 0, 0], ["Ba", "1a", 0.016, 0, 0.3739], ["Ba", "1a", 0.153, 0, 0.5704], ["Ba", "1a", 0.1772, 0, 0.1674], ["Ba", "1a", 0.3127, 0, 0.7742], ["Ba", "1a", 0.5036, 0, 0.9857], ["Ba", "1a", 0.5175, 0, 0.6144], ["Ba", "1a", 0.6533, 0, 0.4185], ["Ba", "1a", 0.6741, 0, 0.8172], ["Ba", "1a", 0.8142, 0, 0.2115], ["Ba", "1b", 0.0876, 0.5, 0.7137], ["Ba", "1b", 0.2297, 0.5, 0.3167], ["Ba", "1b", 0.2448, 0.5, 0.9195], ["Ba", "1b", 0.3832, 0.5, 0.1109], ["Ba", "1b", 0.4006, 0.5, 0.4885], ["Ba", "1b", 0.5877, 0.5, 0.2708], ["Ba", "1b", 0.7275, 0.5, 0.6689], ["Ba", "1b", 0.7465, 0.5, 0.0656], ["Ba", "1b", 0.8832, 0.5, 0.8738], ["Ba", "1b", 0.8997, 0.5, 0.499], ["Pt", "1a", 0.4173, 0, 0.2979], ["Ru", "1a", 0.0058, 0, 0.8125], ["Ru", "1a", 0.3171, 0, 0.423], ["Ru", "1a", 0.5083, 0, 0.1694], ["Ru", "1a", 0.8208, 0, 0.5688], ["Ru", "1a", 0.915, 0, 0.6872], ["Ru", "1b", 0.0782, 0.5, 0.0693], ["Ru", "1b", 0.3947, 0.5, 0.6747], ["Ru", "1b", 0.4847, 0.5, 0.7993], ["Ru", "1b", 0.5794, 0.5, 0.9167], ["Ru", "1b", 0.8956, 0.5, 0.3128], ["Ru", "1b", 0.9851, 0.5, 0.1874], ["O", "1a", 0.089, 0, 0.7173], ["O", "1a", 0.2411, 0, 0.3271], ["O", "1a", 0.3933, 0, 0.0995], ["O", "1a", 0.42, 0, 0.4992], ["O", "1a", 0.5921, 0, 0.2645], ["O", "1a", 0.7387, 0, 0.6647], ["O", "1a", 0.894, 0, 0.8833], ["O", "1a", 0.9199, 0, 0.4906], ["O", "1b", 0.0098, 0.5, 0.3832], ["O", "1b", 0.1615, 0.5, 0.165], ["O", "1b", 0.3109, 0.5, 0.7695], ["O", "1b", 0.4807, 0.5, 0.9949], ["O", "1b", 0.5073, 0.5, 0.604], ["O", "1b", 0.6615, 0.5, 0.8212], ["O", "1b", 0.8114, 0.5, 0.2178], ["O", "1b", 0.9796, 0.5, 0.9905], ["O", "2c", 0.0085, 0.2721, 0.2594], ["O", "2c", 0.1053, 0.2327, 0.8451], ["O", "2c", 0.1829, 0.2686, 0.0388], ["O", "2c", 0.2142, 0.2311, 0.4531], ["O", "2c", 0.2954, 0.2676, 0.642], ["O", "2c", 0.395, 0.227, 0.2231], ["O", "2c", 0.4363, 0.2309, 0.3739], ["O", "2c", 0.4579, 0.2632, 0.8704], ["O", "2c", 0.5081, 0.2713, 0.7276], ["O", "2c", 0.6066, 0.2333, 0.137], ["O", "2c", 0.6852, 0.2688, 0.9467], ["O", "2c", 0.7162, 0.2315, 0.538], ["O", "2c", 0.7968, 0.2677, 0.3461], ["O", "2c", 0.8922, 0.2279, 0.7594], ["O", "2c", 0.9414, 0.237, 0.616], ["O", "2c", 0.9578, 0.2634, 0.1158]], "relaxed_in": "r²SCAN", "starting_structure": "a calculated one from the Materials Project"}, "ground_state": {"method": "r²SCAN", "program": "dft", "energy_above_hull_meV_per_atom": 0, "magnetic_order": "antiferromagnetic", "kind_of_order_is_decided_in_this_method": false}, "notes_on_the_results": {"notes": ["Electrons: 5.07 mₑ along b, 5200 at 6° from c and over 5400 at 6° from the normal to the bc plane, with a harmonic mean of 15.2. Their density-of-states mass, with all bands and valleys, is 6.12 mₑ. At the edge's own wavevector, the next band of its spin lies 0.03 eV higher. Among the states within 0.1 eV of the edge, that vertical distance falls to zero.", "Holes: 170 mₑ along b, 290 along c and 5700 along a, with a harmonic mean of 310. Their density-of-states mass, with all bands and valleys, is 13.0 mₑ. At the edge's own wavevector, the next band of its spin lies 0.02 eV lower. Among the states within 0.1 eV of the edge, that vertical distance falls to about 0.01 eV.", "HSE06 puts a band edge in another valley, so the masses may differ from these.", "The gap of these bands, 0.64 eV, is well under HSE06's, 1.83, so their edges may be other states than the real ones, or have other shapes.", "The magnetic cell is twice as large as the crystal's primitive cell. That folds the bands, so the next band can be the same one, brought from another wavevector.", "The remaining notes are on the crystal's structure and ground state.", "The magnetic order is undecided, since the lowest states are too close to rank with confidence.", "Without a U, the gap in r²SCAN of a compound with moments on an open d shell can be several times too narrow."], "on_the_method": {"known_error": "We have no test on magnets or on bands as narrow as its electrons' and holes', whose masses depend strongly on the functional, and whose real carriers often hop as small polarons."}}, "run_times": {"this_property": ["r²SCAN single point with band energies, 11 runs (160 atoms, 20 k-points, spin-polarised): from 6.6 min (bands at 1 k-point) to 53 min (bands at 80 k-points) on 16 vCPUs, summing to 5.3 h.", "BoltzTraP2, band interpolation and Boltzmann transport (160 atoms, 42 bands, 44 irreducible k-points): 3 s on 4 vCPUs (AMD EPYC).", "Together these used 84 vCPU-hours."]}}